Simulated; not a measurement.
{"material": "amorphous SiO₂/largely crystalline HfO₂ with an oxide layer of Sr", "family": "dipole layers between amorphous silica and largely crystalline hafnia", "design": {"dopant": "Sr", "codopant": null, "share": 50}, "added_cations_1e14_per_cm2": {"Sr": 7.26}, "method": "Learned potentials made this structure. NEP89 quenched the two films, and PET-MAD relaxed them, and then, with every mass set to 25 u, melted the middle of the stack at 5000 K, held it at 3200 K for 4.5 ps, cooled it to 1400 K in 9 ps and then to 100 K, and relaxed it. r²SCAN at 500 eV (PAW, Γ point, dipole correction) then relaxed it for up to 12 steps, towards 0.12 eV/Å. Atoms tagged 0 stayed where the potentials put them, and those tagged 2 moved as one body. The undoped stacks' and crystalline oxides' values were calculated beforehand in the DFT code, with the same PAW files. A threshold shift is the vacuum step of a blank, which is the same stack with a layer of HfO₂, less this stack's.", "check_against_measurements": "This method missed its check: for six elements, differences between mean shifts were 0.32 V off, where 0.25 was allowed and predicting no change gives 0.44. That supports a large change's direction, and not its size. The other quantities are unchecked. Measured with Sr alone, in other stacks: the most negative of five caps of unknown dose (Kirsch et al., Applied Physics Letters, 2008), whose shifts were 0.25 to 0.6 V in size (Sivasubramani et al., VLSI Symposium 2007).", "limits": "There is no silicon channel, gate metal or fixed charge, and the layer was put at the interface by hand. The potentials have no explicit long-range electrostatics. PET-MAD's energies favour large dipoles more than r²SCAN's do, so it probably exaggerates differences between layers. The slab's free faces can set its gap. The melt's height is fixed by an assumed volume for each oxide, which the added thickness mostly repeats.", "note": "This is one small glass. Its step scatters from glass to glass by 0.6 to 1.2 V, depending on the layer, so only the mean of many is a prediction. A state's shares are as the DFT code divides it among the atoms, and another division would give other shares.", "zero_of_the_shifts": "The blank only adds HfO₂ to HfO₂, which should shift nothing, yet its vacuum step lies 0.26 ± 0.05 V from that of the stack with no layer, for an unknown cause. So the zero of these shifts is unsure by about that much, and those from the blank were mostly more negative than the measured ones.", "threshold_shift_of_all_cells_V": {"mean": -1.185, "standard_error": 0.085, "cells": 127, "mean_from_the_stack_with_no_layer": -0.909}, "r2SCAN": {"vacuum_step_hafnia_less_silica_eV": -0.844, "slab_gap_eV": 4.468, "highest_filled_state_shares": {"O": 0.95, "Si": 0.0, "Hf": 0.04, "Sr": 0.01}, "lowest_empty_state_shares": {"O": 0.42, "Si": 0.0, "Hf": 0.57, "Sr": 0.01}, "threshold_shift_V": -0.817, "largest_force_left_eV_per_angstrom": 0.079, "dopants": {"Sr": {"effective_coordination_number": 4.99, "oxygen_bond_angstrom": 2.503, "share_of_its_oxygens_on_Si": 0.45, "share_of_its_oxygens_on_Hf": 0.55}}, "Si_O_Si_bridges": 44, "oxygens_on_one_Si": 8, "O_O_bonds": 0}, "structure_from_the_learned_potentials": {"cell_angstrom": [10.5, 10.5, 29.0], "elements": "O O O O O O Si O O O O Si O Si O O O O O O Si Si O O O Si O O Si Si O O Si O O O Si Si O O O Si O Si O Si O O O O O Si Si Si O O Si Si O Si O Si O Si O O O Si O O O Si O Hf Hf O O Hf O Hf Hf O O Hf O O Hf O O O O O Hf Hf Hf O O O O O O Hf O Hf O O O Hf O Hf O Hf Hf Hf O O Hf O O O O O O Hf O O O O O O O O Hf O O O Hf Hf O O Hf Hf O O Sr Sr Sr O O O Sr Sr Sr O Sr Sr O O O O", "tags": "0111001010010010101010111001010000101100101101000110011100100100110111011222112211222222211111112221222212221112211111212111122211211221212221111111111111111111", "positions_angstrom": [[5.513, 0.102, 5.446], [9.65, 0.737, 9.757], [1.568, 4.259, 11.06], [6.488, 7.244, 10.14], [1.048, 9.253, 6.21], [4.401, 6.578, 8.334], [4.316, 3.55, 9.592], [0.268, 1.223, 5.405], [1.828, 9.394, 13.661], [9.171, 1.807, 7.391], [7.974, 6.078, 5.277], [3.43, 9.904, 13.679], [6.774, 4.021, 6.255], [9.333, 6.546, 8.019], [9.216, 1.36, 14.621], [2.059, 8.61, 8.524], [8.514, 9.126, 10.625], [5.366, 3.629, 8.337], [9.141, 6.734, 9.64], [2.837, 3.448, 8.897], [5.189, 7.671, 9.237], [8.251, 4.642, 6.056], [4.431, 2.319, 10.712], [7.993, 7.189, 12.099], [3.518, 0.272, 12.206], [6.03, 10.327, 8.46], [4.247, 4.987, 6.292], [6.433, 0.23, 9.9], [10.263, 1.562, 8.544], [2.443, 8.013, 9.984], [8.074, 7.434, 7.464], [4.642, 2.486, 6.038], [9.298, 1.867, 5.771], [9.106, 3.44, 5.334], [10.4, 10.296, 12.125], [2.879, 0.58, 5.945], [8.088, 0.745, 13.715], [2.723, 5.41, 11.2], [4.71, 0.629, 7.92], [7.489, 8.835, 5.35], [4.595, 8.839, 13.522], [4.408, 0.924, 6.33], [4.211, 4.857, 10.612], [0.756, 8.978, 12.523], [7.22, 0.104, 7.407], [3.182, 1.793, 11.686], [5.75, 8.758, 8.223], [9.016, 5.047, 7.445], [2.831, 7.26, 6.389], [0.21, 3.014, 9.114], [1.517, 8.595, 11.169], [1.318, 0.357, 6.326], [1.547, 7.996, 7.116], [1.588, 3.133, 9.904], [8.209, 0.99, 12.039], [2.9, 5.998, 12.655], [7.268, 7.373, 6.031], [4.265, 6.544, 6.712], [6.568, 1.162, 14.071], [5.257, 3.793, 6.724], [1.049, 0.831, 7.862], [8.534, 7.975, 13.46], [5.643, 7.14, 6.07], [7.098, 10.354, 5.795], [1.885, 1.725, 10.688], [4.058, 8.269, 10.278], [0.276, 7.023, 7.399], [9.145, 0.057, 11.087], [2.884, 2.655, 12.984], [2.195, 6.437, 10.037], [8.124, 0.929, 5.133], [8.058, 7.572, 10.524], [2.283, 1.874, 19.16], [0.467, 1.877, 23.436], [0.468, 7.132, 23.434], [5.72, 3.03, 23.858], [8.068, 7.145, 18.588], [5.736, 3.243, 18.31], [9.222, 8.282, 23.859], [9.219, 9.717, 22.33], [0.487, 0.796, 19.68], [9.201, 9.875, 20.188], [2.213, 8.28, 23.86], [7.467, 7.134, 23.439], [7.467, 0.628, 21.85], [3.967, 0.628, 21.848], [2.218, 4.466, 22.338], [5.718, 8.282, 23.867], [9.218, 5.84, 23.808], [5.706, 4.513, 20.174], [5.596, 1.876, 19.782], [2.23, 9.993, 20.2], [5.698, 8.475, 18.623], [4.188, 6.128, 16.479], [7.505, 0.788, 19.562], [0.8, 4.445, 18.107], [7.471, 3.354, 22.043], [3.968, 5.879, 21.852], [0.471, 5.871, 21.855], [4.339, 9.979, 18.093], [0.469, 3.345, 22.045], [3.967, 7.13, 23.439], [5.715, 0.59, 23.804], [2.217, 9.715, 22.329], [4.143, 4.729, 18.124], [0.468, 8.595, 22.036], [2.221, 5.838, 23.809], [5.719, 4.471, 22.333], [7.13, 4.752, 17.91], [3.91, 0.624, 19.714], [9.259, 8.079, 16.487], [5.717, 9.718, 22.335], [9.222, 4.468, 22.337], [7.396, 5.691, 19.72], [3.791, 7.339, 18.496], [9.202, 4.866, 20.18], [2.352, 3.294, 17.454], [5.706, 9.874, 20.247], [2.216, 3.027, 23.866], [7.143, 1.899, 17.756], [3.968, 3.353, 22.048], [0.386, 7.466, 18.896], [2.291, 5.024, 20.249], [4.101, 5.878, 19.785], [5.915, 7.44, 16.87], [9.217, 0.587, 23.803], [3.969, 8.602, 22.05], [0.467, 0.621, 21.851], [9.305, 5.224, 15.959], [9.284, 1.843, 19.441], [7.467, 5.88, 21.855], [1.116, 2.275, 16.428], [9.369, 8.751, 18.343], [9.218, 3.03, 23.863], [5.716, 5.84, 23.807], [4.391, 2.384, 17.088], [7.468, 1.884, 23.432], [0.48, 5.649, 19.616], [7.467, 8.602, 22.048], [2.216, 0.585, 23.801], [3.967, 1.88, 23.434], [7.978, 6.53, 16.44], [7.381, 9.742, 18.198], [2.799, 7.297, 15.817], [9.296, 3.036, 17.027], [2.199, 8.882, 17.51], [5.899, 10.314, 11.986], [7.715, 7.111, 14.504], [0.239, 10.235, 18.036], [8.056, 9.53, 13.597], [5.752, 0.305, 16.23], [5.305, 6.624, 13.103], [1.087, 1.406, 14.302], [5.831, 7.047, 20.017], [4.482, 3.116, 14.666], [1.084, 5.952, 14.884], [10.205, 7.923, 13.253], [5.328, 5.345, 15.072], [3.517, 0.407, 14.915], [2.813, 4.529, 15.899]]}, "structure_after_r2SCAN": {"cell_angstrom": [10.5, 10.5, 29.0], "elements": "O O O O O O Si O O O O Si O Si O O O O O O Si Si O O O Si O O Si Si O O Si O O O Si Si O O O Si O Si O Si O O O O O Si Si Si O O Si Si O Si O Si O Si O O O Si O O O Si O Hf Hf O O Hf O Hf Hf O O Hf O O Hf O O O O O Hf Hf Hf O O O O O O Hf O Hf O O O Hf O Hf O Hf Hf Hf O O Hf O O O O O O Hf O O O O O O O O Hf O O O Hf Hf O O Hf Hf O O Sr Sr Sr O O O Sr Sr Sr O Sr Sr O O O O", "tags": "0111001010010010101010111001010000101100101101000110011100100100110111011222112211222222211111112221222212221112211111212111122211211221212221111111111111111111", "positions_angstrom": [[5.513, 0.102, 5.446], [9.692, 0.683, 9.752], [1.603, 4.19, 11.097], [6.529, 7.241, 10.14], [1.048, 9.253, 6.21], [4.401, 6.578, 8.334], [4.326, 3.53, 9.584], [0.268, 1.223, 5.405], [2.015, 9.249, 13.598], [9.171, 1.807, 7.391], [7.974, 6.078, 5.277], [3.623, 9.73, 13.575], [6.774, 4.021, 6.255], [9.333, 6.546, 8.019], [9.46, 1.114, 14.665], [2.059, 8.61, 8.524], [8.561, 9.076, 10.66], [5.366, 3.629, 8.337], [9.162, 6.7, 9.637], [2.837, 3.448, 8.897], [5.222, 7.655, 9.235], [8.251, 4.642, 6.056], [4.506, 2.278, 10.638], [8.04, 7.106, 12.116], [3.717, 0.147, 12.128], [6.03, 10.327, 8.46], [4.247, 4.987, 6.292], [6.423, 0.215, 9.905], [10.263, 1.562, 8.544], [2.491, 7.94, 9.942], [8.074, 7.434, 7.464], [4.642, 2.486, 6.038], [9.298, 1.867, 5.771], [9.106, 3.44, 5.334], [10.543, 10.188, 12.124], [2.879, 0.58, 5.945], [8.298, 0.546, 13.772], [2.739, 5.36, 11.192], [4.71, 0.629, 7.92], [7.489, 8.835, 5.35], [4.749, 8.626, 13.399], [4.408, 0.924, 6.33], [4.236, 4.819, 10.628], [0.889, 8.852, 12.504], [7.22, 0.104, 7.407], [3.333, 1.678, 11.644], [5.75, 8.758, 8.223], [9.016, 5.047, 7.445], [2.831, 7.26, 6.389], [0.233, 2.973, 9.173], [1.577, 8.514, 11.116], [1.318, 0.357, 6.326], [1.547, 7.996, 7.116], [1.632, 3.066, 9.94], [8.36, 0.854, 12.107], [2.901, 5.95, 12.647], [7.268, 7.373, 6.031], [4.265, 6.544, 6.712], [6.78, 0.942, 14.131], [5.257, 3.793, 6.724], [1.049, 0.831, 7.862], [8.725, 7.779, 13.48], [5.643, 7.14, 6.07], [7.098, 10.354, 5.795], [1.985, 1.656, 10.698], [4.086, 8.218, 10.268], [0.276, 7.023, 7.399], [9.286, -0.024, 11.104], [3.092, 2.511, 12.973], [2.227, 6.361, 9.995], [8.124, 0.929, 5.133], [8.1, 7.524, 10.55], [2.802, 1.273, 19.165], [1.006, 1.255, 23.436], [1.007, 6.51, 23.434], [6.259, 2.408, 23.857], [8.582, 6.553, 18.557], [6.236, 2.645, 18.321], [9.76, 7.66, 23.858], [9.758, 9.095, 22.33], [0.999, 0.194, 19.689], [9.73, 9.257, 20.186], [2.752, 7.658, 23.86], [8.006, 6.512, 23.439], [8.006, 0.006, 21.849], [4.506, 0.006, 21.847], [2.757, 3.844, 22.337], [6.257, 7.66, 23.866], [9.757, 5.218, 23.807], [6.242, 3.904, 20.169], [6.088, 1.271, 19.79], [2.756, 9.38, 20.195], [6.228, 7.87, 18.614], [4.644, 5.56, 16.472], [8.01, 0.171, 19.556], [1.27, 3.883, 18.12], [8.01, 2.732, 22.042], [4.507, 5.257, 21.852], [1.01, 5.249, 21.854], [4.852, 9.386, 18.086], [1.008, 2.723, 22.045], [4.506, 6.508, 23.438], [6.254, -0.032, 23.804], [2.756, 9.093, 22.329], [4.68, 4.151, 18.111], [1.007, 7.973, 22.036], [2.759, 5.216, 23.808], [6.258, 3.849, 22.333], [7.66, 4.126, 17.91], [4.422, 0.018, 19.723], [9.903, 7.449, 16.486], [6.256, 9.096, 22.335], [9.76, 3.846, 22.336], [7.926, 5.086, 19.701], [4.295, 6.744, 18.508], [9.73, 4.272, 20.179], [2.807, 2.721, 17.478], [6.236, 9.257, 20.235], [2.755, 2.405, 23.865], [7.63, 1.282, 17.78], [4.507, 2.731, 22.048], [0.908, 6.871, 18.925], [2.828, 4.389, 20.236], [4.628, 5.273, 19.781], [6.421, 6.789, 16.883], [9.756, -0.035, 23.802], [4.508, 7.98, 22.049], [1.006, -0.001, 21.851], [9.717, 4.666, 15.831], [9.792, 1.232, 19.467], [8.006, 5.258, 21.854], [1.537, 1.711, 16.505], [9.899, 8.151, 18.35], [9.757, 2.408, 23.862], [6.255, 5.218, 23.807], [4.876, 1.831, 17.078], [8.007, 1.262, 23.432], [1.013, 5.061, 19.65], [8.006, 7.98, 22.048], [2.755, -0.037, 23.801], [4.506, 1.258, 23.433], [8.489, 6.027, 16.398], [7.912, 9.126, 18.186], [3.337, 6.808, 15.783], [9.723, 2.531, 17.09], [2.699, 8.287, 17.576], [6.143, 10.052, 11.985], [8.097, 6.823, 14.561], [0.758, 9.634, 18.048], [8.234, 9.329, 13.682], [6.076, -0.194, 16.198], [5.316, 6.34, 13.127], [1.337, 1.225, 14.296], [6.363, 6.435, 19.995], [4.865, 2.628, 14.614], [1.466, 5.558, 14.938], [10.363, 7.771, 13.181], [5.656, 4.889, 14.938], [3.797, 0.193, 14.825], [3.21, 4.018, 15.944]]}, "run_times": ["melt and quench of 2 cells with the learned potential PET-MAD, 64 runs (160 atoms): 2,060 to 5,392 s each on 4 vCPUs (AMD EPYC, Intel Xeon).", "r²SCAN relaxation, 127 runs (160 atoms): 83 to 706 s each on 16 vCPUs (AMD EPYC, Intel Xeon).", "HSE06 single point, 4 runs (160 atoms): 406 to 810 s each on 16 vCPUs (AMD EPYC, Intel Xeon)."]}